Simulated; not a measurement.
{"series": "the O vacancy in a stack of amorphous SiO₂ on β-Ga₂O₃(-201), by its depth at interface 2, β-Ga₂O₃(-201) over amorphous SiO₂", "what_changes": "its depth, and with it the local bonds and strain, and the potential of any built-in field, which in a glass is an accident of this small cell", "about": "These values are gathered from the members' own records, and the series may have further members that aren't given here. A pair of members is compared in the methods that have both. The methods disagree on it if two put it in opposite orders, each by more than any stated margin, and it's otherwise too close to tell if one is within that margin. Signs are counted likewise. A percentage is null where the mean size is within the margin. Agreement between methods doesn't show that they're right.", "quantities": [{"quantity": "the level +2/+1, in eV over the valence edge of β-Ga₂O₃", "methods_and_checks": ["Plane-wave PAW DFT, with waves that fade out about a cutoff of 510 eV and end at 561, the one k-point (¼, ¼, ¼) and 0.01 eV of Gaussian smearing. The meta-GGA r²SCAN and the screened hybrid HSE06 each relaxed all the atoms, at a fixed lattice. Each cell is a periodic stack of 200 to 350 atoms or so, and a charge's images are corrected for in a model of layered dielectrics. Each charge has the lowest form that a search found near that site with the charge kept at the defect. Where a level lies outside the stack's gap, one of its charges is only metastable, and may lie several eV over a form that gives its carrier to the bands. A layer's band edges are calculated apart, in the same functional on a k-mesh, and lined up by the potential at its inner atoms. They are the bulk material's, and lack a thin layer's confinement, though a monolayer's are those of the lone sheet. A crystal's have r²SCAN's shift from spin–orbit coupling, which nothing else has, and a glass's lie in the tails of its bands. Against 10 measured levels of dangling bonds at Si and SiC under SiO₂, HSE06 was 0.58 eV off on average (28% of the gap). That failed our check, as it did no better between like cases than predicting no change. On Si its +1/0 levels were on average 0.31 eV too low (28%), and its 0/−1 levels 0.13 eV too high (12%). On SiC those of a C adatom over a second-layer C, which may not be the measured centre, were 2.01 eV too high (62%). Against 46 measured levels of main-group defects in bulk crystals, placed in the middle of such stacks' channels, HSE06 gave a value for 43, and was 0.13 eV off on average (7% of the gap). That missed our marks, but beat predicting no change between like cases. Against 24 measured levels of transition metals placed likewise, HSE06 was 0.18 eV off on average (13% of the gap). That passed our check. Against 9 measured levels in insulators, which are less surely assigned, HSE06 gave a value for 7, and was 0.54 eV off on average (8% of the insulator's calculated gap), mostly too low. That missed our marks, but beat predicting no change between like cases. Against 36 measured valence offsets at insulators, HSE06 was 0.73 eV off on average (36% of their size), mostly too low. That missed our marks, but beat predicting no change between like cases. HSE06's isotropic hyperfine couplings were a median of 22% from 9 measured ones. That missed our marks, but beat predicting no change between like cases. On amorphous SiO₂ on β-Ga₂O₃(-201): In HSE06 the clean stack has filled states on O up to 0.4 eV over the crystal's valence edge, which can take a hole from a defect."], "members": [{"member": "5.8 Å into the amorphous SiO₂ from interface 2, β-Ga₂O₃(-201) over amorphous SiO₂ (at O212, which was bonded to two Si)", "note": "In HSE06 these two charges are never the lowest together. In HSE06's charge +2 and +1 the atoms that have moved or rebonded reach nearly or right across the cell, so that form may need its own periodic images. ", "HSE06": 3.54, "HISS": 4.23, "TASK": 2.52}, {"member": "4.2 Å into the amorphous SiO₂ from interface 2, β-Ga₂O₃(-201) over amorphous SiO₂ (at O194, which was bonded to two Si)", "HSE06": 3.15, "HISS": 3.73, "TASK": 2.28, "r²SCAN": 2.21}, {"member": "3.1 Å into the amorphous SiO₂ from interface 2, β-Ga₂O₃(-201) over amorphous SiO₂ (at O208, which was bonded to two Si)", "note": "In HSE06 these two charges are never the lowest together. In HSE06 these atoms have left their sites in the clean stack, by up to 1.7 Å: in charge +2, O186. The energies and levels of such a charge include that rearrangement. In HSE06's charge +2 the stack has rebonded well beyond the defect, and an atom over 5 Å away has moved by over 1 Å. Its energy and levels include that rearrangement. In HSE06's charge +2 the defect's rebonding has left Si170 short of a bond, about 6 Å away and 6.4 Å into the amorphous SiO₂ from interface 1, β-Ga₂O₃(-201) under amorphous SiO₂. A carrier on such an atom counts as staying at the defect, but the place given and the model of the images don't follow it there. A cell of twice the area moves HSE06's energy of charge +1 by -1.10 eV, so the values aren't converged to better than that. In HSE06's charge +2 the atoms that have moved or rebonded reach nearly or right across the cell, so that form may need its own periodic images. ", "HSE06": 4.48, "HISS": 5.09, "TASK": 4.29, "r²SCAN": 3.42}, {"member": "1.3 Å into the amorphous SiO₂ from interface 2, β-Ga₂O₃(-201) over amorphous SiO₂ (at O186, which was bonded to two Si)", "note": "In HSE06 these two charges are never the lowest together.", "HSE06": 3.77, "HISS": 4.41, "TASK": 3.05, "r²SCAN": 2.84}, {"member": "0.4 Å into the amorphous SiO₂ from interface 2, β-Ga₂O₃(-201) over amorphous SiO₂ (at O199, which was bonded to two Ga and one Si)", "note": "In HSE06 these atoms have left their sites in the clean stack, by up to 1.9 Å: in charge +1, Ga5. The energies and levels of such a charge include that rearrangement. In charge +1 the atoms ended in different forms in HSE06 and r²SCAN, so part of their difference is one of structure. In a cell of twice the area, charge +2 relaxed to other bonds, which is part of its change there.", "HSE06": 3.31, "HISS": 4.13, "TASK": 2.04, "r²SCAN": 2.39}, {"member": "0.9 Å into the β-Ga₂O₃ from interface 2, β-Ga₂O₃(-201) over amorphous SiO₂ (at O148, which was bonded to three Ga)", "note": "In HSE06 these two charges are never the lowest together. In HSE06's charge +2 the atoms that have moved or rebonded reach nearly or right across the cell, so that form may need its own periodic images. ", "HSE06": 2.91, "HISS": 3.65, "TASK": 2.15, "r²SCAN": 1.88}, {"member": "1.2 Å into the β-Ga₂O₃ from interface 2, β-Ga₂O₃(-201) over amorphous SiO₂ (at O130, which was bonded to three Ga and one Si)", "note": "In HSE06 these two charges are never the lowest together.", "HSE06": 3.69, "HISS": 4.36, "TASK": 3.09, "r²SCAN": 2.69}, {"member": "1.7 Å into the β-Ga₂O₃ from interface 2, β-Ga₂O₃(-201) over amorphous SiO₂ (at O134, which was bonded to three Ga)", "note": "In HSE06 these two charges are never the lowest together. In r²SCAN charge +2 lies 0.51 eV lower, by its relaxation alone, once the defect has moved to a site nearby, which isn't counted here. In HSE06 these atoms have left their sites in the clean stack, by up to 1.9 Å: in charge +1, Ga5. The energies and levels of such a charge include that rearrangement. A cell of twice the area moves HSE06's energy of charge +2 by -0.43 eV, so the values aren't converged to better than that. In a cell of twice the area, charge +2 relaxed to other bonds, which is part of its change there.", "HSE06": 2.99, "HISS": 3.68, "TASK": 2.06, "r²SCAN": 2.06}, {"member": "3.0 Å into the β-Ga₂O₃ from interface 2, β-Ga₂O₃(-201) over amorphous SiO₂ (at O105, which was bonded to four Ga)", "note": "In HSE06 these two charges are never the lowest together. In HSE06's charge +2 the stack has rebonded well beyond the defect, and an atom over 5 Å away has moved by over 1 Å. Its energy and levels include that rearrangement. A cell of twice the area moves HSE06's energy of charge +2 by +0.37 eV, so the values aren't converged to better than that. In a cell of twice the area, charge +2 relaxed to other bonds, which is part of its change there.", "HSE06": 3.86, "HISS": 4.45, "TASK": 4.0, "r²SCAN": 2.93}, {"member": "3.8 Å into the β-Ga₂O₃ from interface 2, β-Ga₂O₃(-201) over amorphous SiO₂ (at O96, which was bonded to three Ga)", "note": "In HSE06 these two charges are never the lowest together.", "HSE06": 3.06, "HISS": 3.79, "TASK": 2.42, "r²SCAN": 2.09}, {"member": "6.1 Å into the β-Ga₂O₃ from interface 2, β-Ga₂O₃(-201) over amorphous SiO₂ (at O63, which was bonded to four Ga)", "note": "In HSE06 these two charges are never the lowest together.", "HSE06": 3.05, "HISS": 3.62, "TASK": 2.56, "r²SCAN": 2.13}]}, {"quantity": "the level +2/0, in eV over the valence edge of β-Ga₂O₃", "methods_and_checks": ["Plane-wave PAW DFT, with waves that fade out about a cutoff of 510 eV and end at 561, the one k-point (¼, ¼, ¼) and 0.01 eV of Gaussian smearing. The meta-GGA r²SCAN and the screened hybrid HSE06 each relaxed all the atoms, at a fixed lattice. Each cell is a periodic stack of 200 to 350 atoms or so, and a charge's images are corrected for in a model of layered dielectrics. Each charge has the lowest form that a search found near that site with the charge kept at the defect. Where a level lies outside the stack's gap, one of its charges is only metastable, and may lie several eV over a form that gives its carrier to the bands. A layer's band edges are calculated apart, in the same functional on a k-mesh, and lined up by the potential at its inner atoms. They are the bulk material's, and lack a thin layer's confinement, though a monolayer's are those of the lone sheet. A crystal's have r²SCAN's shift from spin–orbit coupling, which nothing else has, and a glass's lie in the tails of its bands. Against 10 measured levels of dangling bonds at Si and SiC under SiO₂, HSE06 was 0.58 eV off on average (28% of the gap). That failed our check, as it did no better between like cases than predicting no change. On Si its +1/0 levels were on average 0.31 eV too low (28%), and its 0/−1 levels 0.13 eV too high (12%). On SiC those of a C adatom over a second-layer C, which may not be the measured centre, were 2.01 eV too high (62%). Against 46 measured levels of main-group defects in bulk crystals, placed in the middle of such stacks' channels, HSE06 gave a value for 43, and was 0.13 eV off on average (7% of the gap). That missed our marks, but beat predicting no change between like cases. Against 24 measured levels of transition metals placed likewise, HSE06 was 0.18 eV off on average (13% of the gap). That passed our check. Against 9 measured levels in insulators, which are less surely assigned, HSE06 gave a value for 7, and was 0.54 eV off on average (8% of the insulator's calculated gap), mostly too low. That missed our marks, but beat predicting no change between like cases. Against 36 measured valence offsets at insulators, HSE06 was 0.73 eV off on average (36% of their size), mostly too low. That missed our marks, but beat predicting no change between like cases. HSE06's isotropic hyperfine couplings were a median of 22% from 9 measured ones. That missed our marks, but beat predicting no change between like cases. On amorphous SiO₂ on β-Ga₂O₃(-201): In HSE06 the clean stack has filled states on O up to 0.4 eV over the crystal's valence edge, which can take a hole from a defect."], "members": [{"member": "5.8 Å into the amorphous SiO₂ from interface 2, β-Ga₂O₃(-201) over amorphous SiO₂ (at O212, which was bonded to two Si)", "note": "In HSE06's charge +2 and +1 the atoms that have moved or rebonded reach nearly or right across the cell, so that form may need its own periodic images. ", "HSE06": 2.67, "HISS": 3.48, "TASK": 1.4, "r²SCAN": 1.8}, {"member": "3.1 Å into the amorphous SiO₂ from interface 2, β-Ga₂O₃(-201) over amorphous SiO₂ (at O208, which was bonded to two Si)", "note": "In HSE06 these atoms have left their sites in the clean stack, by up to 1.7 Å: in charge +2, O186. The energies and levels of such a charge include that rearrangement. In HSE06's charge +2 the stack has rebonded well beyond the defect, and an atom over 5 Å away has moved by over 1 Å. Its energy and levels include that rearrangement. In HSE06's charge +2 the defect's rebonding has left Si170 short of a bond, about 6 Å away and 6.4 Å into the amorphous SiO₂ from interface 1, β-Ga₂O₃(-201) under amorphous SiO₂. A carrier on such an atom counts as staying at the defect, but the place given and the model of the images don't follow it there. A cell of twice the area moves HSE06's energy of charge +1 by -1.10 eV, so the values aren't converged to better than that. In HSE06's charge +2 the atoms that have moved or rebonded reach nearly or right across the cell, so that form may need its own periodic images. ", "HSE06": 3.07, "HISS": 3.64, "TASK": 3.08, "r²SCAN": 2.23}, {"member": "1.3 Å into the amorphous SiO₂ from interface 2, β-Ga₂O₃(-201) over amorphous SiO₂ (at O186, which was bonded to two Si)", "HSE06": 3.31, "HISS": 4.08, "TASK": 2.37, "r²SCAN": 2.42}, {"member": "0.9 Å into the β-Ga₂O₃ from interface 2, β-Ga₂O₃(-201) over amorphous SiO₂ (at O148, which was bonded to three Ga)", "note": "In HSE06's charge +2 the atoms that have moved or rebonded reach nearly or right across the cell, so that form may need its own periodic images. ", "HSE06": 2.41, "HISS": 3.12, "TASK": 1.7, "r²SCAN": 1.47}, {"member": "1.2 Å into the β-Ga₂O₃ from interface 2, β-Ga₂O₃(-201) over amorphous SiO₂ (at O130, which was bonded to three Ga and one Si)", "HSE06": 3.26, "HISS": 3.97, "TASK": 2.76, "r²SCAN": 2.36}, {"member": "1.7 Å into the β-Ga₂O₃ from interface 2, β-Ga₂O₃(-201) over amorphous SiO₂ (at O134, which was bonded to three Ga)", "note": "In r²SCAN charge +2 lies 0.51 eV lower, by its relaxation alone, once the defect has moved to a site nearby, which isn't counted here. In HSE06 these atoms have left their sites in the clean stack, by up to 1.9 Å: in charge +1, Ga5. The energies and levels of such a charge include that rearrangement. A cell of twice the area moves HSE06's energy of charge +2 by -0.43 eV, so the values aren't converged to better than that. In a cell of twice the area, charge +2 relaxed to other bonds, which is part of its change there.", "HSE06": 2.93, "HISS": 3.67, "TASK": 2.31, "r²SCAN": 2.01}, {"member": "3.0 Å into the β-Ga₂O₃ from interface 2, β-Ga₂O₃(-201) over amorphous SiO₂ (at O105, which was bonded to four Ga)", "note": "In HSE06's charge +2 the stack has rebonded well beyond the defect, and an atom over 5 Å away has moved by over 1 Å. Its energy and levels include that rearrangement. A cell of twice the area moves HSE06's energy of charge +2 by +0.37 eV, so the values aren't converged to better than that. In a cell of twice the area, charge +2 relaxed to other bonds, which is part of its change there.", "HSE06": 3.27, "HISS": 3.83, "TASK": 3.02, "r²SCAN": 2.38}, {"member": "3.8 Å into the β-Ga₂O₃ from interface 2, β-Ga₂O₃(-201) over amorphous SiO₂ (at O96, which was bonded to three Ga)", "HSE06": 2.69, "HISS": 3.39, "TASK": 2.03, "r²SCAN": 1.79}, {"member": "6.1 Å into the β-Ga₂O₃ from interface 2, β-Ga₂O₃(-201) over amorphous SiO₂ (at O63, which was bonded to four Ga)", "HSE06": 2.81, "HISS": 3.46, "TASK": 2.28, "r²SCAN": 1.93}], "agreement": {"margin": 0.05, "HISS against HSE06": {"on_each_member's_sign": {"agree": 9, "disagree": 0}, "on_each_pair's_order": {"agree": 30, "disagree": 0, "too_close_to_tell": 6}, "mean_difference": 0.691, "mean_absolute_difference_as_percent_of_the_mean_size": 23.5, "mean_absolute_difference_in_changes_between_members_as_percent_of_their_mean_size": 26.3}, "TASK against HSE06": {"on_each_member's_sign": {"agree": 9, "disagree": 0}, "on_each_pair's_order": {"agree": 27, "disagree": 4, "too_close_to_tell": 5}, "mean_difference": -0.608, "mean_absolute_difference_as_percent_of_the_mean_size": 20.8, "mean_absolute_difference_in_changes_between_members_as_percent_of_their_mean_size": 113.8}, "r²SCAN against HSE06": {"on_each_member's_sign": {"agree": 9, "disagree": 0}, "on_each_pair's_order": {"agree": 32, "disagree": 0, "too_close_to_tell": 4}, "mean_difference": -0.892, "mean_absolute_difference_as_percent_of_the_mean_size": 30.4, "mean_absolute_difference_in_changes_between_members_as_percent_of_their_mean_size": 8.8}}}, {"quantity": "the level +1/0, in eV over the valence edge of β-Ga₂O₃", "methods_and_checks": ["Plane-wave PAW DFT, with waves that fade out about a cutoff of 510 eV and end at 561, the one k-point (¼, ¼, ¼) and 0.01 eV of Gaussian smearing. The meta-GGA r²SCAN and the screened hybrid HSE06 each relaxed all the atoms, at a fixed lattice. Each cell is a periodic stack of 200 to 350 atoms or so, and a charge's images are corrected for in a model of layered dielectrics. Each charge has the lowest form that a search found near that site with the charge kept at the defect. Where a level lies outside the stack's gap, one of its charges is only metastable, and may lie several eV over a form that gives its carrier to the bands. A layer's band edges are calculated apart, in the same functional on a k-mesh, and lined up by the potential at its inner atoms. They are the bulk material's, and lack a thin layer's confinement, though a monolayer's are those of the lone sheet. A crystal's have r²SCAN's shift from spin–orbit coupling, which nothing else has, and a glass's lie in the tails of its bands. Against 10 measured levels of dangling bonds at Si and SiC under SiO₂, HSE06 was 0.58 eV off on average (28% of the gap). That failed our check, as it did no better between like cases than predicting no change. On Si its +1/0 levels were on average 0.31 eV too low (28%), and its 0/−1 levels 0.13 eV too high (12%). On SiC those of a C adatom over a second-layer C, which may not be the measured centre, were 2.01 eV too high (62%). Against 46 measured levels of main-group defects in bulk crystals, placed in the middle of such stacks' channels, HSE06 gave a value for 43, and was 0.13 eV off on average (7% of the gap). That missed our marks, but beat predicting no change between like cases. Against 24 measured levels of transition metals placed likewise, HSE06 was 0.18 eV off on average (13% of the gap). That passed our check. Against 9 measured levels in insulators, which are less surely assigned, HSE06 gave a value for 7, and was 0.54 eV off on average (8% of the insulator's calculated gap), mostly too low. That missed our marks, but beat predicting no change between like cases. Against 36 measured valence offsets at insulators, HSE06 was 0.73 eV off on average (36% of their size), mostly too low. That missed our marks, but beat predicting no change between like cases. HSE06's isotropic hyperfine couplings were a median of 22% from 9 measured ones. That missed our marks, but beat predicting no change between like cases. On amorphous SiO₂ on β-Ga₂O₃(-201): In HSE06 the clean stack has filled states on O up to 0.4 eV over the crystal's valence edge, which can take a hole from a defect."], "members": [{"member": "5.8 Å into the amorphous SiO₂ from interface 2, β-Ga₂O₃(-201) over amorphous SiO₂ (at O212, which was bonded to two Si)", "note": "In HSE06 these two charges are never the lowest together. In HSE06's charge +2 and +1 the atoms that have moved or rebonded reach nearly or right across the cell, so that form may need its own periodic images. ", "HSE06": 1.8, "HISS": 2.73, "TASK": 0.29, "r²SCAN": 1.01}, {"member": "4.2 Å into the amorphous SiO₂ from interface 2, β-Ga₂O₃(-201) over amorphous SiO₂ (at O194, which was bonded to two Si)", "HSE06": 3.35, "HISS": 4.27, "TASK": 2.61, "r²SCAN": 2.58}, {"member": "3.1 Å into the amorphous SiO₂ from interface 2, β-Ga₂O₃(-201) over amorphous SiO₂ (at O208, which was bonded to two Si)", "note": "In HSE06 these two charges are never the lowest together. In HSE06 these atoms have left their sites in the clean stack, by up to 1.7 Å: in charge +2, O186. The energies and levels of such a charge include that rearrangement. In HSE06's charge +2 the stack has rebonded well beyond the defect, and an atom over 5 Å away has moved by over 1 Å. Its energy and levels include that rearrangement. In HSE06's charge +2 the defect's rebonding has left Si170 short of a bond, about 6 Å away and 6.4 Å into the amorphous SiO₂ from interface 1, β-Ga₂O₃(-201) under amorphous SiO₂. A carrier on such an atom counts as staying at the defect, but the place given and the model of the images don't follow it there. A cell of twice the area moves HSE06's energy of charge +1 by -1.10 eV, so the values aren't converged to better than that. In HSE06's charge +2 the atoms that have moved or rebonded reach nearly or right across the cell, so that form may need its own periodic images. ", "HSE06": 1.66, "HISS": 2.19, "TASK": 1.88, "r²SCAN": 1.03}, {"member": "1.3 Å into the amorphous SiO₂ from interface 2, β-Ga₂O₃(-201) over amorphous SiO₂ (at O186, which was bonded to two Si)", "note": "In HSE06 these two charges are never the lowest together.", "HSE06": 2.84, "HISS": 3.74, "TASK": 1.69, "r²SCAN": 2.0}, {"member": "0.4 Å into the amorphous SiO₂ from interface 2, β-Ga₂O₃(-201) over amorphous SiO₂ (at O199, which was bonded to two Ga and one Si)", "note": "In HSE06 these atoms have left their sites in the clean stack, by up to 1.9 Å: in charge +1, Ga5. The energies and levels of such a charge include that rearrangement. In charge +1 the atoms ended in different forms in HSE06 and r²SCAN, so part of their difference is one of structure. In a cell of twice the area, charge +2 relaxed to other bonds, which is part of its change there.", "HSE06": 3.6, "HISS": 4.37, "TASK": 3.28, "r²SCAN": 2.72}, {"member": "0.9 Å into the β-Ga₂O₃ from interface 2, β-Ga₂O₃(-201) over amorphous SiO₂ (at O148, which was bonded to three Ga)", "note": "In HSE06 these two charges are never the lowest together. In HSE06's charge +2 the atoms that have moved or rebonded reach nearly or right across the cell, so that form may need its own periodic images. ", "HSE06": 1.92, "HISS": 2.6, "TASK": 1.26, "r²SCAN": 1.06}, {"member": "1.2 Å into the β-Ga₂O₃ from interface 2, β-Ga₂O₃(-201) over amorphous SiO₂ (at O130, which was bonded to three Ga and one Si)", "note": "In HSE06 these two charges are never the lowest together.", "HSE06": 2.83, "HISS": 3.58, "TASK": 2.42, "r²SCAN": 2.04}, {"member": "1.7 Å into the β-Ga₂O₃ from interface 2, β-Ga₂O₃(-201) over amorphous SiO₂ (at O134, which was bonded to three Ga)", "note": "In HSE06 these two charges are never the lowest together. In r²SCAN charge +2 lies 0.51 eV lower, by its relaxation alone, once the defect has moved to a site nearby, which isn't counted here. In HSE06 these atoms have left their sites in the clean stack, by up to 1.9 Å: in charge +1, Ga5. The energies and levels of such a charge include that rearrangement. A cell of twice the area moves HSE06's energy of charge +2 by -0.43 eV, so the values aren't converged to better than that. In a cell of twice the area, charge +2 relaxed to other bonds, which is part of its change there.", "HSE06": 2.87, "HISS": 3.66, "TASK": 2.56, "r²SCAN": 1.97}, {"member": "3.0 Å into the β-Ga₂O₃ from interface 2, β-Ga₂O₃(-201) over amorphous SiO₂ (at O105, which was bonded to four Ga)", "note": "In HSE06 these two charges are never the lowest together. In HSE06's charge +2 the stack has rebonded well beyond the defect, and an atom over 5 Å away has moved by over 1 Å. Its energy and levels include that rearrangement. A cell of twice the area moves HSE06's energy of charge +2 by +0.37 eV, so the values aren't converged to better than that. In a cell of twice the area, charge +2 relaxed to other bonds, which is part of its change there.", "HSE06": 2.67, "HISS": 3.22, "TASK": 2.04, "r²SCAN": 1.83}, {"member": "3.8 Å into the β-Ga₂O₃ from interface 2, β-Ga₂O₃(-201) over amorphous SiO₂ (at O96, which was bonded to three Ga)", "note": "In HSE06 these two charges are never the lowest together.", "HSE06": 2.31, "HISS": 3.0, "TASK": 1.64, "r²SCAN": 1.48}, {"member": "6.1 Å into the β-Ga₂O₃ from interface 2, β-Ga₂O₃(-201) over amorphous SiO₂ (at O63, which was bonded to four Ga)", "note": "In HSE06 these two charges are never the lowest together.", "HSE06": 2.57, "HISS": 3.29, "TASK": 2.01, "r²SCAN": 1.72}], "agreement": {"margin": 0.05, "HISS against HSE06": {"on_each_member's_sign": {"agree": 11, "disagree": 0}, "on_each_pair's_order": {"agree": 50, "disagree": 2, "too_close_to_tell": 3}, "mean_difference": 0.748, "mean_absolute_difference_as_percent_of_the_mean_size": 29.0, "mean_absolute_difference_in_changes_between_members_as_percent_of_their_mean_size": 21.9}, "TASK against HSE06": {"on_each_member's_sign": {"agree": 11, "disagree": 0}, "on_each_pair's_order": {"agree": 43, "disagree": 6, "too_close_to_tell": 6}, "mean_difference": -0.613, "mean_absolute_difference_as_percent_of_the_mean_size": 25.3, "mean_absolute_difference_in_changes_between_members_as_percent_of_their_mean_size": 69.2}, "r²SCAN against HSE06": {"on_each_member's_sign": {"agree": 11, "disagree": 0}, "on_each_pair's_order": {"agree": 49, "disagree": 0, "too_close_to_tell": 6}, "mean_difference": -0.816, "mean_absolute_difference_as_percent_of_the_mean_size": 31.6, "mean_absolute_difference_in_changes_between_members_as_percent_of_their_mean_size": 10.6}}}, {"quantity": "the formation energy of charge +2, in eV, with atoms exchanged with their elements and the Fermi level at the valence edge of β-Ga₂O₃"}, {"quantity": "the formation energy of charge +1, in eV, with atoms exchanged with their elements and the Fermi level at the valence edge of β-Ga₂O₃"}, {"quantity": "the formation energy of charge 0, in eV, with atoms exchanged with their elements"}]}